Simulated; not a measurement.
{"formula": "Zn2PaBr8", "space_group": "C2/m", "property": "orbital make-up of the electronic states", "method": {"name": "r²SCAN+rVV10, with Löwdin's projections of the states", "program": "our DFT code", "known_error": "In our tests on 61 crystals, our DFT code and VASP agreed within 0.05 eV on a centre and 1 point on a share nine times in ten, but another choice of orbitals often changes a share by 10 to 60% of itself, and typically moves a centre by 0.1 eV, or by 0.3 for an early metal's d and 0.7 for a metal's p."}, "notes": ["Our DFT code projects the states on free atoms' orbitals, made orthogonal by Löwdin's method, and our own script averages over energy, so counts and shares are approximate.", "A shell's centre is the mean energy of the middle 80% of its filled states, over all its element's atoms, and its marks are the means around their 10% and 90% points. Its count includes its share of the bonds, so a formally empty shell has one too.", "In our tests against measurement (in arXiv:1505.05245 and arXiv:2007.11150), r²SCAN put the d states of Zn and Cd 1.6 to 3.2 eV too high.", "In reality the 5f states of Pa are much changed by spin–orbit coupling and by correlation, which are left out, so their figures are only a rough guide.", "The shares of the highest filled and the lowest empty state are means over any states that are degenerate with them. Those within 0.3 eV can differ, since a flatter band nearby can outweigh that state.", "The rest of the states lies in shells that aren't named, such as most elements' outer s, or in no orbital, as between the atoms. Most metals' empty p shells aren't projected on, so their neighbours' counts and shares take in part of that weight.", "The d shell of Pa is wide enough to take in part of the neighbours' states, so its weight in the filled states can be too high.", "These states are calculated without spin–orbit coupling, which would split Br 4p.", "The remaining notes are on the crystal's structure and ground state.", "Few compounds of Pa have been made, so a missing competing phase is likelier than usual.", "A partly filled 5f shell has several states in r²SCAN, and a calculation can end in one that is up to 0.1 eV per atom above the lowest, with another gap and another ranking of the magnetic orders.", "r²SCAN puts the filled 5f levels of protactinium too high and the empty ones too low, so the real gap may be much wider than r²SCAN's, as it was by 1.5 to 2 eV in our tests of three dioxides.", "With spin–orbit coupling a gap in r²SCAN+rVV10 is usually too narrow, so it needn't be nearer the real one than the gap without.", "r²SCAN+rVV10 can choose the wrong magnetic order, or give one to a crystal that really has none."], "caution": "The crystal's structure or ground state is in some doubt; see the notes after the results.", "structure": {"cell": {"a": 7.239, "b": 11.282, "c": 10.118, "beta": 105.61}, "sites": [["Zn", "4i", 0.0471, 0, 0.6611], ["Pa", "2a", 0, 0, 0], ["Br", "4i", 0.2576, 0, 0.514], ["Br", "4i", 0.3729, 0, 0.1476], ["Br", "8j", 0.0819, 0.1706, 0.8121]], "relaxed_in": "r²SCAN+rVV10", "starting_structure": "a calculated one from the Alexandria database"}, "values": {"filled_shells": {"Zn 3d": {"electrons_per_atom": 10.0, "centre_eV": -7.71, "lower_mark_eV": -7.9, "upper_mark_eV": -7.1}, "Pa 6d": {"electrons_per_atom": 2.3, "centre_eV": null, "lower_mark_eV": null, "upper_mark_eV": -3.0}, "Pa 5f": {"electrons_per_atom": 1.9, "centre_eV": -1.26, "lower_mark_eV": -3.5, "upper_mark_eV": 0.0}, "Br 4p": {"electrons_per_atom": 5.4, "centre_eV": -3.49, "lower_mark_eV": -5.3, "upper_mark_eV": -2.4}}, "shares_within_0.3_eV_of_the_valence_band_top_percent": {"Pa 5f": 99}, "shares_within_0.3_eV_of_the_conduction_band_bottom_percent": {"Pa 5f": 88, "Br 4p": 10, "the rest": 2}, "shares_of_the_highest_filled_state_percent": {"Pa 5f": 99, "Br 4p": 1}, "shares_of_the_lowest_empty_state_percent": {"Pa 5f": 89, "Br 4p": 8, "the rest": 3}, "other_spins_edge_below_the_valence_band_top_eV": 2.15, "other_spins_edge_above_the_conduction_band_bottom_eV": 0.47, "top_and_bottom_have_opposite_spins": false}, "ground_state": {"method": "r²SCAN+rVV10", "program": "our DFT code", "energy_above_hull_meV_per_atom": 62, "magnetic_order": "ferromagnetic", "kind_of_order_is_decided_in_this_method": false}, "notes_on_the_results": {"notes": ["Part of Pa 6d lies far down, among the s bands, which pull its lower mark down to −15.8 eV, and can pull its centre too, which comes out at −5.81 eV, so neither is given as a value.", "Energies are from the valence-band top, and states are counted down to −12 eV, or −17 for Zn 3d, Pa 6d and Br 4p. A shell may have gaps between its marks, so its centre is a mean and needn't be a level. Weight in a distant band can pull a mark far out, and the centre too.", "The remaining notes are on the crystal's structure and ground state.", "The ground state's moments on protactinium are the spins alone, without the orbital moments that spin–orbit coupling brings. The real moments on protactinium, and their order, may be quite different, or they may vanish.", "The magnetic order is undecided, since the lowest states are too close to rank with confidence."]}, "run_times": {"this_property": ["Our DFT code, r²SCAN+rVV10 single point with density of states (11 atoms, 75 k-points, 600-point k-mesh for the density of states, spin-polarised): 1.9 min on 16 vCPUs (Intel Xeon)."]}}